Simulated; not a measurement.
{"formula": "Ba3VS5", "space_group": "Pnma", "property": "relaxed structure and formation energy", "method": {"name": "r²SCAN+rVV10", "program": "dft"}, "notes": ["A learned potential took the relaxation's first steps, and DFT finished it. No distortion of lower symmetry was looked for, except any that an order of spins or orbitals brings, so the crystal may be unstable against one.", "The hull is built from a list of measured and predicted phases of these elements, in the same method. Most of those were relaxed by a learned potential and then loosely by DFT, which in a few left the potential's cell as it was.", "In our tests the cohesive energies of 22 transition metals missed by 0.4 eV per atom on average, and a compound carries its elements' errors in proportion.", "A label such as Ba1 counts that element's sites, in the structure's order.", "The formation energy is relative to bcc Ba, bcc V and orthorhombic S₈.", "Our list of phases has no other structure of this formula, so none was compared.", "Without a U, the gap in r²SCAN+rVV10 of a compound with moments on an open d shell can be several times too narrow.", "r²SCAN+rVV10 can choose the wrong magnetic order, or give one to a crystal that really has none."], "structure": {"cell": {"a": 11.946, "b": 9.568, "c": 8.63}, "sites": [["Ba", "4c", 0.0216, 0.25, 0.1078], ["Ba", "8d", 0.1817, 0.0205, 0.587], ["V", "4c", 0.4048, 0.25, 0.8088], ["S", "4c", 0.2247, 0.25, 0.8633], ["S", "4c", 0.2646, 0.25, 0.3215], ["S", "4c", 0.4929, 0.25, 0.0281], ["S", "8d", 0.0526, 0.559, 0.1841]], "relaxed_in": "r²SCAN+rVV10", "before_relaxation": {"source": "a guess, made by putting other elements into another crystal's structure, and relaxing or resizing it with learned potentials", "space_group": "Pnma", "cell": {"a": 12.104, "b": 9.657, "c": 8.711}, "sites": [["Ba", "4c", 0.021, 0.25, 0.1096], ["Ba", "8d", 0.1819, 0.0201, 0.5846], ["V", "4c", 0.4031, 0.25, 0.8072], ["S", "4c", 0.2239, 0.25, 0.857], ["S", "4c", 0.2676, 0.25, 0.3223], ["S", "4c", 0.4947, 0.25, 0.0224], ["S", "8d", 0.0547, 0.5599, 0.185]]}}, "values": {"formation_energy_eV_per_atom": -2.042, "energy_above_hull_meV_per_atom": 0, "cohesive_energy_eV_per_atom": 5.04, "band_gap_eV": 0.41, "gap_is_direct": false, "least_direct_gap_eV": 0.43, "density_g_per_cm3": 4.2, "volume_Å3_per_atom": 27.4, "magnetic_order": "antiferromagnetic", "kind_of_order_is_decided_in_this_method": true, "net_moment_μB_per_formula_unit": 0.0, "dimensions_of_bonding": 3, "is_polar": false, "nearest_neighbours_Å": {"V–S": 2.17, "Ba–S": 3.05}, "neighbours": {"Ba1": "8 S at 3.05 to 3.44 Å [BaS₈ triangular dodecahedron]", "Ba2": "9 S (8 at 3.28 to 3.45 and 1 at 3.88 Å) and 1 V at 3.68 Å", "V": "4 S (1 at 2.17, 2 at 2.18 and 1 at 2.20 Å) [VS₄ tetrahedron, angles 107 to 114°]", "S1 and S3": "1 V at 2.17 to 2.20 Å and 5 Ba at 3.16 to 3.42 Å", "S2": "6 Ba at 3.13 to 3.44 Å", "S4": "1 V at 2.18 Å and 5 Ba (4 at 3.05 to 3.45 and 1 at 3.88 Å)"}, "lowest_mixture_of_other_formulas": [{"formula": "Ba3V2S7", "space_group": "P6_3", "share_of_atoms": 0.667, "formation_energy_eV_per_atom": -1.835, "structure_is_by_analogy": true}, {"formula": "BaS", "space_group": "Fm-3m", "share_of_atoms": 0.333, "formation_energy_eV_per_atom": -2.448, "structure_is_from": "the Materials Project"}], "energy_above_that_mixture_meV_per_atom": -2}, "notes_on_the_results": {"notes": ["Through its 8 S, Ba1 shares faces with 6 Ba, edges with 6 Ba and 1 V, and corners with 4 Ba and 4 V. Through its 9 S, Ba2 shares faces with 8 Ba and 1 V, edges with 2 Ba and 2 V, and corners with 9 Ba. Through its 4 S, V shares faces with 2 Ba, edges with 5 Ba, and corners with 4 Ba.", "The relaxed crystal is itself among the listed phases, one built by analogy with a form of Ba₃SiS₅.", "The band gap is indirect, from the zone-boundary point k = (0, 0, 0.5) to a point near k = (0.28, 0, 0.25). At their nearest, the two edges' k-points lie 0.23 Å⁻¹ apart. The least direct gap lies at the zone-boundary point k = (0, 0, 0.5). Here k is in the reciprocal axes of the conventional cell."], "on_the_method": {"known_error": "On compounds with a large volume per atom in our tests, it missed measured formation enthalpies by 0.06 eV per atom and volumes by 1.7% on average. Its competing phases and elements may have used any of our builds. Put on one zero, their energies agreed within 0.13 meV per atom in nine of ten, but about one magnetic run in fifty ended in another state."}}, "run_times": {"relaxation_and_ground_state": ["The learned potential PET-OMat, first guess at the structure, which DFT may not use (36 atoms): 14 s on 4 vCPUs (AMD EPYC).", "r²SCAN+rVV10 single point, 16 runs: from 9 s (36 atoms, 24 k-points, light settings) to 47 s (72 atoms, 16 k-points, spin-polarised, light settings) on 16 vCPUs (AMD EPYC), summing to 8.3 min.", "r²SCAN+rVV10 relaxation (36 atoms, 24 k-points, spin-polarised, 5 steps): 52 s on 16 vCPUs (AMD EPYC).", "r²SCAN+rVV10 single point with band energies, 3 runs (36 atoms, 54 k-points, spin-polarised): from 41 s (bands at 10 k-points) to 2.1 min (bands at 76 k-points) on 16 vCPUs (AMD EPYC), summing to 4.1 min.", "Together these used 3.6 vCPU-hours."]}}